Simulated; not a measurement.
{"formula": "Ge4Te3Se", "space_group": "R3m", "property": "core-level binding energy in X-ray photoemission", "of": {"line": "Ge 3d5/2"}, "method": {"name": "HSE06 without the valence electrons' spin–orbit coupling, with a core electron taken out of one atom in a supercell of 32 atoms, and the valence electrons relaxed (ΔSCF)", "program": "dft", "known_error": "In our tests without moments, this calculation in HSE06 put 15 measured lines of elements past Ti too low by 0.4 to 2.8 eV, so only differences between one element's crystals should be set against measurements."}, "notes": ["The hole leaves the supercell charged. The DFT code adds 0.06 eV for its periodic images, with the electrons' permittivity of 31.3 to 38.4 that it gives in r²SCAN.", "Counted from the valence band's top, an energy tells as much of that top as of the atom's charge, and a spectrum that is counted from the Fermi level would lie higher.", "If the valence band's top is mainly of the p states of Te, spin–orbit coupling would raise it, and the energy with it, by tenths of an eV.", "The sites of Ge are numbered as the structure lists them, and a value without a site is the mean over its atoms.", "The energies are the calculation's own, with no measured line to set their scale. In the supercell, the DFT code's search for a lower state of the electrons was off. Satellites, vibrations and surfaces are left out.", "The remaining notes are on the crystal's structure and ground state.", "The ground state's two gaps alone don't show whether spin–orbit coupling has inverted the bands."], "caution": "The crystal's structure or ground state is in some doubt; see the notes after the results.", "values": {"binding_energy_from_the_valence_band_top_eV": 29.43, "binding_energy_from_the_valence_band_top_by_site_eV": {"Ge1": 29.23, "Ge2": 29.49}, "counted_from": "the valence band's top"}, "structure": {"cell": {"a": 8.236, "c": 10.785}, "sites": [["Ge", "3a", 0, 0, 0], ["Ge", "9b", 0.1575, 0.8425, 0.3335], ["Te", "9b", 0.1664, 0.8336, 0.802], ["Se", "3a", 0, 0, 0.4559]], "relaxed_in": "r²SCAN+rVV10", "starting_structure": "an ordered model of a disordered alloy, made by putting other elements into a structure from the Materials Project or the Crystallography Open Database and relaxing it with the learned potential PET-OMat"}, "ground_state": {"method": "r²SCAN+rVV10", "program": "dft", "energy_above_hull_meV_per_atom": 47, "magnetic_order": "none"}, "notes_on_the_results": {"notes": ["The same calculation in plain r²SCAN gives a mean of 30.22 eV. Part of that difference is the core's own, and alike in all of the element's crystals.", "The remaining notes are on the crystal's structure and ground state.", "In r²SCAN+rVV10, a gap as narrow as this crystal's is often half the real one, or less."]}, "run_times": {"this_property": ["HSE06 single point (8 atoms, 32 k-points): 20 s on 16 vCPUs (AMD EPYC).", "r²SCAN DFPT permittivity and Born charges with their ground state (8 atoms, 175 k-points, 275-point k-mesh for the density and further k-points of its own for the field's response): 2.6 min on 16 vCPUs (AMD EPYC).", "pydefect, image-charge correction: 2 s on 4 vCPUs (AMD EPYC).", "HSE06 ΔSCF core-level binding energy from a ground state and a spin-polarised core-hole run (32 atoms, 2×2×2 k-mesh): 13 min on 16 vCPUs (AMD EPYC).", "HSE06 ΔSCF core-level binding energy from a ground state and a spin-polarised core-hole run (32 atoms, 2×2×2 k-mesh): 11 min on 32 vCPUs (AMD EPYC).", "r²SCAN+rVV10 single point (8 atoms, 32 k-points): 6 s on 4 vCPUs (AMD EPYC).", "r²SCAN single point (8 atoms, 32 k-points): 6 s on 4 vCPUs (AMD EPYC).", "r²SCAN ΔSCF core-level binding energy from a ground state and a spin-polarised core-hole run, 2 runs (32 atoms, 2×2×2 k-mesh): 33 to 49 s each on 16 vCPUs (AMD EPYC).", "Together these used 10 vCPU-hours."]}}